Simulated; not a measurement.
{"material": "amorphous SiO₂/largely crystalline HfO₂ with an oxide layer of Ra", "family": "dipole layers between amorphous silica and largely crystalline hafnia", "design": {"dopant": "Ra", "codopant": null, "share": 50}, "added_cations_1e14_per_cm2": {"Ra": 7.26}, "method": "Learned potentials made this structure. NEP89 quenched the two films, and PET-MAD relaxed them, and then, with every mass set to 25 u, melted the middle of the stack at 5000 K, held it at 3200 K for 4.5 ps, cooled it to 1400 K in 9 ps and then to 100 K, and relaxed it. r²SCAN at 500 eV (PAW, Γ point, dipole correction) then relaxed it for up to 12 steps, towards 0.12 eV/Å. Atoms tagged 0 stayed where the potentials put them, and those tagged 2 moved as one body. The undoped stacks' and crystalline oxides' values were calculated beforehand in the DFT code, with the same PAW files. A threshold shift is the vacuum step of a blank, which is the same stack with a layer of HfO₂, less this stack's.", "check_against_measurements": "This method missed its check: for six elements, differences between mean shifts were 0.32 V off, where 0.25 was allowed and predicting no change gives 0.44. That supports a large change's direction, and not its size. The other quantities are unchecked. No measured shift was compared for Ra.", "limits": "There is no silicon channel, gate metal or fixed charge, and the layer was put at the interface by hand. The potentials have no explicit long-range electrostatics. PET-MAD's energies favour large dipoles more than r²SCAN's do, so it probably exaggerates differences between layers. The slab's free faces can set its gap. The melt's height is fixed by an assumed volume for each oxide, which the added thickness mostly repeats.", "note": "This is one small glass. Its step scatters from glass to glass by 0.6 to 1.2 V, depending on the layer, so only the mean of many is a prediction. A state's shares are as the DFT code divides it among the atoms, and another division would give other shares.", "zero_of_the_shifts": "The blank only adds HfO₂ to HfO₂, which should shift nothing, yet its vacuum step lies 0.26 ± 0.05 V from that of the stack with no layer, for an unknown cause. So the zero of these shifts is unsure by about that much, and those from the blank were mostly more negative than the measured ones.", "threshold_shift_of_all_cells_V": {"mean": -1.057, "standard_error": 0.083, "cells": 127, "mean_from_the_stack_with_no_layer": -0.793}, "r2SCAN": {"vacuum_step_hafnia_less_silica_eV": -0.924, "slab_gap_eV": 2.77, "highest_filled_state_shares": {"O": 0.87, "Si": 0.0, "Hf": 0.01, "Ra": 0.12}, "lowest_empty_state_shares": {"O": 0.38, "Si": 0.0, "Hf": 0.57, "Ra": 0.04}, "threshold_shift_V": 0.19, "largest_force_left_eV_per_angstrom": 0.094, "dopants": {"Ra": {"effective_coordination_number": 5.67, "oxygen_bond_angstrom": 2.78, "share_of_its_oxygens_on_Si": 0.19, "share_of_its_oxygens_on_Hf": 0.78}}, "Si_O_Si_bridges": 45, "oxygens_on_one_Si": 5, "O_O_bonds": 0}, "structure_from_the_learned_potentials": {"cell_angstrom": [10.5, 10.5, 30.0], "elements": "O O Si O O O O O O O Si O O O Si Si O O Si Si O O Si Si O O Si O Si Si O Si Si Si Si Si O Si Si O Si O Si O O O O O Si O O O O O O Si O O O O O O O Si O O Si O O O O O O Hf Hf Hf O O O Hf O O O O O Hf O O O Hf Hf Hf O O O Hf O O O O O Hf O O O O O O O Hf O O O O Hf O Hf O O Hf Hf O O O Hf O O O O O Hf O Hf Hf Hf Hf O Hf O O O Hf O Hf Ra Ra Ra Ra O O O O O Ra Ra O O Ra Ra O", "tags": "1010001011010010111101101000001110001111111110101111000010000010000101112211222121112211111212222121121221212212111112122111222222211112111222211111111111111111", "positions_angstrom": [[8.395, 8.948, 10.045], [10.096, 2.97, 6.17], [0.921, 10.184, 11.353], [10.276, 7.886, 8.293], [8.275, 9.634, 7.65], [0.673, 5.413, 7.412], [8.335, 5.316, 10.49], [6.567, 9.819, 5.505], [1.199, 6.233, 9.898], [1.28, 2.658, 13.196], [7.968, 6.648, 6.519], [7.652, 5.222, 12.967], [10.433, 0.871, 7.714], [6.603, 4.826, 8.511], [8.567, 9.23, 11.598], [10.237, 1.318, 6.16], [5.302, 4.81, 13.875], [9.178, 2.197, 13.014], [7.872, 1.831, 12.094], [2.438, 5.395, 10.614], [8.426, 7.992, 5.663], [3.314, 2.393, 11.321], [6.297, 4.271, 12.774], [3.906, 7.888, 8.069], [3.628, 6.431, 10.874], [9.047, 0.356, 5.535], [1.273, 0.52, 8.545], [5.052, 3.951, 6.689], [8.095, 9.594, 6.037], [8.754, 8.41, 8.602], [5.918, 4.475, 11.174], [4.736, 7.622, 10.767], [3.107, 2.697, 9.726], [2.573, 0.771, 6.006], [4.541, 2.48, 7.14], [5.128, 10.182, 6.17], [2.08, 9.9, 12.352], [0.061, 2.469, 12.195], [8.625, 6.234, 12.156], [10.08, 6.214, 12.688], [6.624, 5.389, 10.036], [4.842, 8.368, 12.123], [2.79, 3.121, 12.703], [2.796, 4.268, 9.54], [2.412, 4.661, 12.123], [2.347, 10.496, 7.441], [6.659, 2.644, 12.798], [4.578, 6.407, 7.92], [9.144, 3.759, 10.114], [0.259, 1.177, 11.29], [6.154, 6.89, 10.284], [8.137, 2.558, 10.613], [7.896, 7.128, 8.088], [5.435, 1.147, 6.852], [3.135, 2.264, 6.344], [9.962, 4.317, 7.132], [7.785, 0.156, 12.021], [4.354, 2.448, 8.747], [2.32, 7.533, 7.83], [6.473, 6.124, 6.162], [8.878, 5.3, 6.409], [1.109, 0.936, 5.325], [4.217, 8.517, 9.52], [0.96, 6.769, 8.305], [9.624, 3.639, 8.579], [4.681, 8.892, 7.055], [5.628, 5.337, 7.312], [1.828, 1.889, 9.197], [3.78, 10.468, 5.246], [10.367, 3.729, 11.161], [3.684, 2.693, 13.958], [1.092, 9.92, 9.736], [5.717, 5.766, 22.743], [6.972, 2.264, 24.325], [6.846, 1.774, 20.878], [4.462, 2.102, 15.79], [8.44, 5.768, 22.93], [5.717, 2.265, 22.743], [5.68, 0.515, 24.7], [6.693, 0.183, 17.306], [5.678, 7.521, 24.699], [3.574, 9.567, 19.505], [4.442, 0.448, 17.187], [8.534, 0.746, 21.042], [0.425, 4.017, 24.691], [9.556, 7.516, 23.218], [0.598, 2.561, 18.818], [9.42, 7.085, 21.066], [6.61, 1.541, 18.933], [2.847, 0.733, 18.367], [6.72, 7.274, 17.835], [6.974, 9.263, 24.325], [2.594, 2.177, 16.801], [3.192, 2.267, 22.939], [5.72, 9.261, 22.741], [9.554, 4.016, 23.217], [0.426, 0.516, 24.692], [5.236, 0.484, 21.141], [8.442, 9.265, 22.931], [3.145, 2.208, 19.73], [6.551, 7.289, 20.435], [4.304, 7.519, 23.229], [4.909, 6.483, 17.844], [8.121, 7.514, 24.748], [2.866, 4.016, 24.751], [1.288, 7.65, 20.129], [5.678, 4.019, 24.7], [2.001, 4.328, 20.942], [8.119, 4.016, 24.743], [1.716, 9.265, 24.325], [9.607, 4.332, 20.985], [0.424, 7.516, 24.692], [1.315, 10.163, 17.78], [4.115, 7.304, 15.163], [7.83, 5.804, 20.717], [2.85, 5.058, 16.427], [1.375, 2.436, 20.61], [0.468, 5.76, 22.735], [8.081, 6.031, 18.707], [1.718, 5.764, 24.323], [6.973, 5.766, 24.324], [0.688, 8.128, 15.444], [0.903, 5.369, 18.555], [1.422, 0.343, 20.651], [9.555, 0.517, 23.219], [3.189, 9.269, 22.939], [2.865, 0.517, 24.754], [3.19, 5.768, 22.937], [0.464, 2.264, 22.737], [8.121, 0.515, 24.746], [4.306, 0.517, 23.23], [3.961, 7.741, 21.179], [4.85, 5.562, 15.791], [2.265, 9.055, 20.961], [5.39, 9.034, 20.512], [4.306, 4.019, 23.228], [6.885, 3.881, 20.59], [1.437, 3.869, 17.243], [10.369, 3.867, 16.165], [0.466, 9.262, 22.737], [8.438, 2.266, 22.931], [1.718, 2.266, 24.323], [2.864, 7.516, 24.752], [0.578, 5.711, 20.515], [2.108, 7.492, 13.326], [4.453, 4.531, 19.494], [9.468, 6.227, 15.408], [8.499, 3.247, 18.029], [8.007, 7.799, 12.254], [6.794, 6.181, 16.094], [8.624, 0.66, 17.303], [7.301, 8.795, 16.572], [6.323, 9.208, 18.77], [0.102, 0.221, 15.533], [2.444, 7.672, 17.399], [10.123, 9.306, 11.964], [6.171, 1.019, 15.496], [9.532, 9.564, 19.392], [5.915, 8.958, 14.257], [5.221, 3.633, 16.675]]}, "structure_after_r2SCAN": {"cell_angstrom": [10.5, 10.5, 30.0], "elements": "O O Si O O O O O O O Si O O O Si Si O O Si Si O O Si Si O O Si O Si Si O Si Si Si Si Si O Si Si O Si O Si O O O O O Si O O O O O O Si O O O O O O O Si O O Si O O O O O O Hf Hf Hf O O O Hf O O O O O Hf O O O Hf Hf Hf O O O Hf O O O O O Hf O O O O O O O Hf O O O O Hf O Hf O O Hf Hf O O O Hf O O O O O Hf O Hf Hf Hf Hf O Hf O O O Hf O Hf Ra Ra Ra Ra O O O O O Ra Ra O O Ra Ra O", "tags": "1010001011010010111101101000001110001111111110101111000010000010000101112211222121112211111212222121121221212212111112122111222222211112111222211111111111111111", "positions_angstrom": [[8.399, 8.942, 10.041], [10.096, 2.97, 6.17], [0.88, 10.294, 11.336], [10.276, 7.886, 8.293], [8.275, 9.634, 7.65], [0.673, 5.413, 7.412], [8.333, 5.344, 10.43], [6.567, 9.819, 5.505], [1.19, 6.253, 9.88], [1.285, 2.672, 13.123], [7.968, 6.648, 6.519], [7.705, 5.25, 12.926], [10.433, 0.871, 7.714], [6.603, 4.826, 8.511], [8.56, 9.274, 11.592], [10.237, 1.318, 6.16], [5.378, 4.844, 13.917], [9.189, 2.216, 12.986], [7.875, 1.874, 12.064], [2.432, 5.414, 10.58], [8.426, 7.992, 5.663], [3.308, 2.428, 11.275], [6.325, 4.328, 12.77], [3.906, 7.888, 8.069], [3.633, 6.442, 10.79], [9.047, 0.356, 5.535], [1.273, 0.52, 8.545], [5.052, 3.951, 6.689], [8.095, 9.594, 6.037], [8.754, 8.41, 8.602], [5.913, 4.533, 11.172], [4.743, 7.63, 10.734], [3.091, 2.723, 9.7], [2.573, 0.771, 6.006], [4.541, 2.48, 7.14], [5.128, 10.182, 6.17], [2.068, 10.126, 12.321], [0.045, 2.532, 12.14], [8.646, 6.322, 12.189], [10.125, 6.339, 12.62], [6.641, 5.418, 10.034], [4.822, 8.389, 12.076], [2.786, 3.172, 12.648], [2.771, 4.289, 9.491], [2.399, 4.705, 12.076], [2.347, 10.496, 7.441], [6.671, 2.7, 12.75], [4.578, 6.407, 7.92], [9.128, 3.812, 10.106], [0.205, 1.273, 11.172], [6.167, 6.925, 10.243], [8.141, 2.596, 10.582], [7.896, 7.128, 8.088], [5.435, 1.147, 6.852], [3.135, 2.264, 6.344], [9.962, 4.317, 7.132], [7.756, 0.201, 11.974], [4.354, 2.448, 8.747], [2.32, 7.533, 7.83], [6.473, 6.124, 6.162], [8.878, 5.3, 6.409], [1.109, 0.936, 5.325], [4.22, 8.541, 9.495], [0.96, 6.769, 8.305], [9.624, 3.639, 8.579], [4.681, 8.892, 7.055], [5.628, 5.337, 7.312], [1.831, 1.909, 9.14], [3.78, 10.468, 5.246], [10.35, 3.818, 11.151], [3.708, 2.805, 13.881], [1.075, 9.939, 9.73], [5.777, 6.232, 22.516], [7.032, 2.73, 24.098], [7.032, 2.234, 20.623], [4.602, 2.495, 15.748], [8.5, 6.234, 22.703], [5.778, 2.73, 22.516], [5.74, 0.981, 24.473], [6.912, 0.556, 17.098], [5.738, 7.986, 24.472], [3.779, 9.945, 19.285], [4.643, 0.896, 17.131], [8.731, 1.188, 20.909], [0.485, 4.482, 24.464], [9.616, 7.982, 22.991], [0.581, 3.033, 18.672], [9.451, 7.56, 20.85], [6.936, 1.939, 18.722], [2.997, 1.166, 18.26], [6.854, 7.674, 17.743], [7.034, 9.728, 24.098], [2.656, 2.473, 16.634], [3.252, 2.733, 22.712], [5.78, 9.727, 22.514], [9.614, 4.482, 22.99], [0.486, 0.981, 24.465], [5.397, 0.942, 20.871], [8.502, 9.731, 22.704], [3.19, 2.82, 19.446], [6.493, 7.529, 20.054], [4.364, 7.985, 23.002], [5.017, 7.026, 17.657], [8.181, 7.98, 24.521], [2.926, 4.482, 24.524], [1.392, 8.088, 19.944], [5.738, 4.484, 24.473], [2.002, 4.847, 20.72], [8.179, 4.482, 24.516], [1.777, 9.731, 24.098], [9.642, 4.794, 20.82], [0.484, 7.982, 24.465], [1.516, 10.546, 17.688], [4.186, 7.509, 14.981], [7.895, 6.165, 20.472], [3.096, 5.321, 16.54], [1.44, 2.94, 20.396], [0.528, 6.226, 22.508], [8.302, 6.409, 18.522], [1.778, 6.23, 24.096], [7.033, 6.232, 24.097], [0.779, 8.56, 15.285], [0.898, 5.861, 18.3], [1.717, 0.844, 20.441], [9.615, 0.983, 22.992], [3.25, 9.734, 22.712], [2.926, 0.983, 24.527], [3.25, 6.234, 22.71], [0.525, 2.73, 22.51], [8.181, 0.981, 24.519], [4.366, 0.983, 23.003], [4.076, 8.19, 20.988], [5.003, 5.903, 15.767], [2.416, 9.49, 20.714], [5.54, 9.482, 20.276], [4.366, 4.484, 23.001], [6.944, 4.309, 20.367], [1.524, 4.215, 17.161], [10.609, 4.266, 15.915], [0.527, 9.727, 22.51], [8.498, 2.731, 22.704], [1.779, 2.732, 24.096], [2.924, 7.982, 24.525], [0.571, 6.193, 20.239], [2.164, 7.646, 13.241], [4.429, 5.2, 19.396], [9.582, 6.701, 15.43], [8.298, 3.796, 17.399], [7.995, 7.873, 12.292], [6.956, 6.419, 16.075], [8.786, 1.036, 16.932], [7.247, 9.138, 16.353], [6.76, 9.659, 18.73], [0.451, 0.704, 15.368], [2.475, 8.027, 17.207], [10.112, 9.4, 11.941], [6.267, 1.43, 15.342], [9.722, 10.098, 19.138], [5.762, 9.436, 14.132], [5.435, 3.969, 16.666]]}, "run_times": ["melt and quench of 2 cells with the learned potential PET-MAD, 64 runs (160 atoms): 1,939 to 7,159 s each on 4 vCPUs (AMD EPYC, Intel Xeon).", "r²SCAN relaxation, 127 runs (160 atoms): 325 to 2,593 s each on 16 vCPUs (AMD EPYC, Intel Xeon).", "HSE06 single point, 4 runs (160 atoms): 514 to 801 s each on 16 vCPUs (AMD EPYC, Intel Xeon)."]}